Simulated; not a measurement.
{"material": "amorphous SiO₂/largely crystalline HfO₂ with an oxide layer of 50% Be and 50% Cs", "family": "dipole layers between amorphous silica and largely crystalline hafnia", "design": {"dopant": "Cs", "codopant": "Be", "share": 50}, "added_cations_1e14_per_cm2": {"Be": 3.63, "Cs": 3.63}, "method": "Learned potentials made this structure. NEP89 quenched the two films, and PET-MAD relaxed them, and then, with every mass set to 25 u, melted the middle of the stack at 5000 K, held it at 3200 K for 4.5 ps, cooled it to 1400 K in 9 ps and then to 100 K, and relaxed it. r²SCAN at 500 eV (PAW, Γ point, dipole correction) then relaxed it for up to 12 steps, towards 0.12 eV/Å. Atoms tagged 0 stayed where the potentials put them, and those tagged 2 moved as one body. The undoped stacks' and crystalline oxides' values were calculated beforehand in the DFT code, with the same PAW files. A threshold shift is the vacuum step of a blank, which is the same stack with a layer of HfO₂, less this stack's.", "check_against_measurements": "This method missed its check: for six elements, differences between mean shifts were 0.32 V off, where 0.25 was allowed and predicting no change gives 0.44. That supports a large change's direction, and not its size. The other quantities are unchecked. No measured shift was compared for Be. No measured shift was compared for Cs.", "limits": "There is no silicon channel, gate metal or fixed charge, and the layer was put at the interface by hand. The potentials have no explicit long-range electrostatics. PET-MAD's energies favour large dipoles more than r²SCAN's do, so it probably exaggerates differences between layers. The slab's free faces can set its gap. The melt's height is fixed by an assumed volume for each oxide, which the added thickness mostly repeats.", "note": "This is one small glass. Its step scatters from glass to glass by 0.6 to 1.2 V, depending on the layer, so only the mean of many is a prediction. A state's shares are as the DFT code divides it among the atoms, and another division would give other shares.", "zero_of_the_shifts": "The blank only adds HfO₂ to HfO₂, which should shift nothing, yet its vacuum step lies 0.26 ± 0.05 V from that of the stack with no layer, for an unknown cause. So the zero of these shifts is unsure by about that much, and those from the blank were mostly more negative than the measured ones.", "threshold_shift_of_all_cells_V": {"mean": -1.373, "standard_error": 0.101, "cells": 124, "mean_from_the_stack_with_no_layer": -1.105}, "r2SCAN": {"vacuum_step_hafnia_less_silica_eV": 1.222, "slab_gap_eV": 3.127, "highest_filled_state_shares": {"O": 0.95, "Si": 0.0, "Hf": 0.05, "Be": 0.0, "Cs": 0.0}, "lowest_empty_state_shares": {"O": 0.7, "Si": 0.25, "Hf": 0.0, "Be": 0.0, "Cs": 0.04}, "threshold_shift_V": -3.146, "largest_force_left_eV_per_angstrom": 0.098, "dopants": {"Be": {"effective_coordination_number": 3.13, "oxygen_bond_angstrom": 1.559, "share_of_its_oxygens_on_Si": 0.2, "share_of_its_oxygens_on_Hf": 0.7}, "Cs": {"effective_coordination_number": 5.76, "oxygen_bond_angstrom": 3.037, "share_of_its_oxygens_on_Si": 0.57, "share_of_its_oxygens_on_Hf": 0.43}}, "Si_O_Si_bridges": 45, "oxygens_on_one_Si": 6, "O_O_bonds": 0}, "structure_from_the_learned_potentials": {"cell_angstrom": [10.5, 10.5, 29.0], "elements": "O O O O O Si O Si O O O O Si O Si O Si O Si O O O O Si O Si Si Si O Si O O O Si O Si Si O Si Si O O Si O O Si O Si O O O O O O O Si Si O O O O Si O O O O O O Si O O Si O O O O Hf O Hf Hf Hf Hf O O O O O O O Hf O O O O O O Hf O Hf Hf O O O O O O Hf O O O O Hf O Hf O O O Hf O Hf O O O O Hf O O O O O Hf Hf Hf O O Hf Hf O O Hf O Hf Hf Hf Be Cs Be O O Be O Cs Cs Be O O O Cs", "tags": "11101000101010011001111111101001000111111101001000110011101000000100001011211122222121222121112122121111212211212121222222112212221211111211211211111111111111", "positions_angstrom": [[3.941, 0.805, 12.612], [2.78, 7.655, 9.927], [6.044, 7.158, 11.773], [7.817, 4.798, 8.121], [1.546, 5.542, 10.095], [1.522, 1.25, 6.371], [5.402, 3.393, 7.864], [4.64, 0.647, 6.502], [6.292, 0.021, 13.277], [2.52, 8.545, 5.551], [4.036, 4.978, 9.834], [1.077, 5.396, 6.851], [4.401, 0.54, 9.62], [9.558, 6.74, 8.083], [8.636, 4.002, 6.965], [9.571, 1.22, 9.82], [2.993, 6.111, 10.405], [3.071, 0.876, 6.257], [10.462, 2.067, 8.724], [4.395, 8.683, 12.898], [0.516, 4.355, 12.151], [7.558, 6.548, 9.984], [2.438, 2.808, 11.928], [7.615, 0.985, 13.471], [0.268, 1.662, 12.393], [1.143, 3.01, 12.853], [5.007, 10.114, 12.372], [1.106, 8.886, 6.268], [7.596, 5.186, 12.514], [4.436, 5.568, 5.869], [0.708, 10.421, 5.808], [0.715, 3.056, 9.792], [4.964, 9.688, 5.868], [10.241, 6.297, 6.663], [1.336, 2.779, 5.765], [8.288, 3.828, 13.088], [4.7, 7.073, 12.619], [8.802, 3.125, 11.649], [3.942, 2.314, 11.931], [9.449, 1.671, 11.443], [3.386, 6.4, 11.931], [9.575, 5.064, 10.062], [2.011, 4.146, 6.397], [8.411, 0.644, 14.806], [1.316, 8.785, 7.895], [4.153, 4.334, 8.349], [4.298, 2.0, 10.325], [5.995, 3.208, 6.34], [0.04, 7.7, 5.885], [4.352, 5.691, 7.49], [8.435, 0.58, 12.083], [9.272, 4.069, 14.355], [7.597, 3.036, 6.234], [9.241, 5.176, 5.996], [2.984, 10.229, 9.46], [0.46, 4.462, 10.544], [7.598, 6.61, 11.668], [9.753, 3.099, 7.706], [8.683, 7.646, 12.098], [5.626, 4.54, 5.475], [3.855, 8.33, 7.789], [4.02, 8.399, 6.16], [4.667, 7.1, 5.424], [5.421, 1.825, 5.736], [1.115, 1.322, 7.916], [5.288, 10.144, 10.716], [2.792, 3.655, 7.751], [5.012, 0.698, 8.086], [2.661, 8.774, 8.812], [3.067, 4.83, 5.355], [4.778, 3.406, 12.711], [8.626, 5.834, 9.051], [9.237, 0.058, 20.085], [3.927, 5.249, 17.933], [2.128, 1.834, 23.643], [2.143, 8.182, 19.773], [0.404, 9.218, 19.533], [5.487, 2.874, 19.331], [7.378, 8.232, 23.216], [2.126, 5.646, 22.121], [0.378, 8.233, 23.219], [0.378, 2.982, 23.218], [7.378, 6.759, 21.828], [7.36, 5.124, 18.032], [0.377, 9.484, 21.634], [8.823, 2.759, 19.477], [0.378, 1.51, 21.829], [5.629, 7.087, 23.642], [0.378, 4.234, 21.636], [7.169, 3.881, 19.607], [9.126, 9.526, 23.59], [3.486, 0.162, 17.83], [8.08, 10.446, 17.619], [4.301, 4.328, 15.37], [9.127, 1.834, 23.642], [0.64, 7.619, 17.825], [3.878, 8.232, 23.22], [7.377, 1.509, 21.828], [2.357, 6.672, 18.376], [5.627, 5.646, 22.12], [7.264, 2.582, 13.523], [2.12, 0.241, 19.988], [5.59, 5.418, 20.01], [9.455, 6.644, 16.288], [2.127, 7.085, 23.645], [4.136, 7.802, 18.416], [5.626, 0.396, 22.118], [9.127, 7.085, 23.644], [7.181, 7.791, 18.338], [9.142, 5.365, 20.051], [3.875, 4.232, 21.637], [1.97, 1.402, 18.122], [7.377, 9.483, 21.632], [0.251, 4.12, 15.903], [3.876, 9.482, 21.635], [10.243, 4.699, 17.873], [2.125, 9.527, 23.593], [2.127, 0.397, 22.119], [0.378, 6.76, 21.829], [9.128, 0.397, 22.117], [5.627, 1.836, 23.643], [5.627, 4.278, 23.595], [0.499, 10.468, 17.959], [9.252, 8.083, 19.504], [7.377, 2.981, 23.219], [3.878, 1.51, 21.83], [5.584, 6.646, 16.242], [3.877, 6.758, 21.832], [7.375, 4.233, 21.635], [2.124, 4.276, 23.595], [7.655, 9.539, 19.38], [9.128, 5.646, 22.12], [5.702, 6.483, 18.151], [10.265, 9.183, 15.719], [3.185, 2.949, 17.499], [8.994, 6.447, 18.227], [3.726, 3.863, 19.408], [9.127, 4.275, 23.592], [2.138, 5.408, 19.887], [9.612, 0.37, 16.48], [5.628, 9.527, 23.592], [3.792, 9.542, 19.444], [10.469, 3.778, 19.614], [3.878, 2.981, 23.22], [4.907, 5.751, 15.335], [0.693, 8.721, 12.854], [4.528, 4.359, 13.845], [1.388, 3.239, 14.395], [4.899, 6.015, 13.809], [3.262, 4.317, 16.613], [1.816, 2.825, 19.589], [7.858, 9.36, 9.373], [7.505, 8.095, 14.829], [10.404, 7.847, 16.44], [5.706, 10.2, 19.843], [1.88, 5.193, 16.446], [0.3, 2.213, 16.731], [5.662, 1.65, 16.5]]}, "structure_after_r2SCAN": {"cell_angstrom": [10.5, 10.5, 29.0], "elements": "O O O O O Si O Si O O O O Si O Si O Si O Si O O O O Si O Si Si Si O Si O O O Si O Si Si O Si Si O O Si O O Si O Si O O O O O O O Si Si O O O O Si O O O O O O Si O O Si O O O O Hf O Hf Hf Hf Hf O O O O O O O Hf O O O O O O Hf O Hf Hf O O O O O O Hf O O O O Hf O Hf O O O Hf O Hf O O O O Hf O O O O O Hf Hf Hf O O Hf Hf O O Hf O Hf Hf Hf Be Cs Be O O Be O Cs Cs Be O O O Cs", "tags": "11101000101010011001111111101001000111111101001000110011101000000100001011211122222121222121112122121111212211212121222222112212221211111211211211111111111111", "positions_angstrom": [[3.834, 0.648, 12.535], [2.763, 7.627, 9.9], [5.828, 6.918, 11.638], [7.817, 4.798, 8.121], [1.482, 5.503, 10.057], [1.522, 1.25, 6.371], [5.402, 3.393, 7.864], [4.64, 0.647, 6.502], [6.195, -0.141, 13.182], [2.52, 8.545, 5.551], [3.993, 4.971, 9.824], [1.077, 5.396, 6.851], [4.377, 0.496, 9.603], [9.558, 6.74, 8.083], [8.636, 4.002, 6.965], [9.529, 1.169, 9.722], [2.916, 6.08, 10.39], [3.071, 0.876, 6.257], [10.462, 2.067, 8.724], [4.317, 8.533, 12.852], [0.475, 4.235, 12.151], [7.535, 6.549, 9.951], [2.346, 2.647, 11.898], [7.502, 0.833, 13.352], [0.158, 1.517, 12.27], [1.036, 2.828, 12.812], [4.905, 9.959, 12.31], [1.106, 8.886, 6.268], [7.476, 5.049, 12.391], [4.436, 5.568, 5.869], [0.708, 10.421, 5.808], [0.698, 3.036, 9.784], [4.964, 9.688, 5.868], [10.241, 6.297, 6.663], [1.336, 2.779, 5.765], [8.14, 3.677, 12.964], [4.558, 6.907, 12.599], [8.717, 3.027, 11.521], [3.852, 2.178, 11.906], [9.34, 1.563, 11.346], [3.197, 6.311, 11.942], [9.542, 5.053, 10.079], [2.011, 4.146, 6.397], [8.292, 0.482, 14.673], [1.316, 8.785, 7.895], [4.153, 4.334, 8.349], [4.273, 1.939, 10.307], [5.995, 3.208, 6.34], [0.04, 7.7, 5.885], [4.352, 5.691, 7.49], [8.313, 0.466, 11.939], [9.111, 3.86, 14.23], [7.597, 3.036, 6.234], [9.241, 5.176, 5.996], [2.94, 10.238, 9.42], [0.418, 4.421, 10.561], [7.428, 6.515, 11.642], [9.753, 3.099, 7.706], [8.401, 7.612, 12.176], [5.626, 4.54, 5.475], [3.855, 8.33, 7.789], [4.02, 8.399, 6.16], [4.667, 7.1, 5.424], [5.421, 1.825, 5.736], [1.115, 1.322, 7.916], [5.214, 10.022, 10.655], [2.792, 3.655, 7.751], [5.012, 0.698, 8.086], [2.661, 8.774, 8.812], [3.067, 4.83, 5.355], [4.701, 3.268, 12.652], [8.626, 5.834, 9.051], [8.854, -0.401, 19.96], [3.581, 4.82, 17.84], [1.737, 1.331, 23.532], [1.753, 7.724, 19.699], [0.038, 8.784, 19.422], [5.136, 2.419, 19.178], [6.987, 7.729, 23.105], [1.735, 5.142, 22.01], [-0.014, 7.73, 23.107], [-0.013, 2.478, 23.107], [6.987, 6.256, 21.717], [6.962, 4.688, 17.91], [-0.014, 8.98, 21.522], [8.487, 2.326, 19.279], [-0.013, 1.007, 21.717], [5.238, 6.584, 23.531], [-0.013, 3.73, 21.524], [6.822, 3.42, 19.488], [8.734, 9.023, 23.478], [3.135, -0.296, 17.71], [7.69, 10.002, 17.48], [3.99, 4.097, 15.257], [8.736, 1.331, 23.531], [0.325, 7.263, 17.689], [3.487, 7.728, 23.108], [6.986, 1.006, 21.717], [1.978, 6.242, 18.288], [5.236, 5.142, 22.009], [7.124, 2.416, 13.342], [1.749, -0.216, 19.871], [5.191, 4.917, 19.906], [9.017, 6.333, 16.223], [1.736, 6.582, 23.533], [3.763, 7.35, 18.386], [5.235, -0.107, 22.006], [8.736, 6.582, 23.532], [6.79, 7.349, 18.308], [8.737, 4.881, 19.93], [3.484, 3.728, 21.526], [1.65, 0.972, 18.006], [6.986, 8.979, 21.521], [-0.011, 3.754, 15.847], [3.484, 8.978, 21.524], [9.91, 4.332, 17.76], [1.734, 9.024, 23.481], [1.736, -0.107, 22.008], [-0.013, 6.257, 21.718], [8.736, -0.106, 22.006], [5.236, 1.333, 23.532], [5.236, 3.774, 23.483], [0.14, 10.096, 17.877], [8.895, 7.636, 19.386], [6.986, 2.478, 23.107], [3.486, 1.006, 21.718], [5.161, 6.431, 16.222], [3.486, 6.255, 21.721], [6.984, 3.729, 21.524], [1.733, 3.773, 23.484], [7.268, 9.101, 19.281], [8.737, 5.143, 22.008], [5.319, 6.049, 18.105], [9.884, 8.84, 15.649], [2.836, 2.543, 17.345], [8.586, 6.021, 18.138], [3.387, 3.421, 19.314], [8.736, 3.772, 23.48], [1.74, 4.935, 19.766], [9.272, 0.02, 16.452], [5.237, 9.024, 23.48], [3.412, 9.089, 19.356], [10.13, 3.345, 19.488], [3.486, 2.478, 23.108], [4.564, 5.524, 15.292], [0.4, 8.648, 12.996], [4.38, 4.178, 13.788], [1.214, 2.916, 14.364], [4.76, 5.83, 13.767], [2.952, 3.958, 16.529], [1.474, 2.374, 19.471], [7.778, 9.324, 9.354], [7.072, 7.968, 14.949], [10.014, 7.494, 16.373], [5.322, 9.75, 19.744], [1.571, 4.854, 16.367], [-0.009, 1.841, 16.635], [5.278, 1.217, 16.38]]}, "run_times": ["melt and quench of 2 cells with the learned potential PET-MAD, 64 runs (158 atoms): 2,095 to 4,221 s each on 4 vCPUs (AMD EPYC, Intel Xeon).", "r²SCAN relaxation, 125 runs (158 atoms): 93 to 1,151 s each on 16 vCPUs (AMD EPYC, Intel Xeon).", "HSE06 single point, 4 runs (158 atoms): 336 to 896 s each on 16 vCPUs (AMD EPYC, Intel Xeon)."]}